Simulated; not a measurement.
{"property": "adsorption energy", "adsorbate": "PhSH", "adsorbate_name": "benzenethiol", "adsorbate_formula": "C6H6S", "surface": "TiN(111), with a full layer of NH in the places of the next N", "series": ["Adsorption of H2S and the thiols, RSH, on TiN(111), with a full layer of NH in the places of the next N, changing the group R", "Adsorption of substituted benzenes on TiN(111), with a full layer of NH in the places of the next N, changing the substituent", "Adsorption of PhSH on TiN(111), changing how the surface is ended"], "definition": "The energy of the slab with one adsorbate, less those of the relaxed clean slab and the free adsorbate, so that a negative one means binding. It has no zero-point, thermal or spin–orbit term.", "method": "Plane-wave PAW DFT, with a dipole correction and Gaussian smearing of 0.2 eV, extrapolated to none. r²SCAN+rVV10 relaxed the slabs at a cutoff of 570 eV with a shifted 2×2 mesh, and their energies are single points with a shifted 3×3 mesh. rev-vdW-DF2 and vdW-DF2 each relaxed the lowest structure and its references again, with no search of its own (so a looser form may be lower in it) and with the slab scaled to its own lattice, at 510 eV (570 for vdW-DF2). The free adsorbate is in a box, at Γ with 0.01 eV of smearing, relaxed from a conformer that the learned potential OrbMol chose. The DFT code's cutoffs are the middle of a smooth edge, and its single points have its search for lower electronic states. The slab's runs have no spin.", "slab": "The slab was cut from the bulk crystal, with 7 atomic layers, of which 4 are Ti. The lowest 3 are held at the bulk's places. A held layer of O covers its back. Its cell has 48 Ti, 48 N, 12 H and 12 O, and one adsorbate on one side, which is 1.08 per nm².", "search": "The learned potential PET-MAD with D3 and another learned potential proposed poses from 240 starts and 64 further moves. DFT took a few steps in 10 trials, and went on to relax 4. The search was for the whole molecule, and didn't look for its reactions, whose products may lie much lower. Starts were put in contact, so a barrier may lie between the gas and a structure here.", "known_errors": "This sort of face wasn't checked against measurements. On others r²SCAN+rVV10 mostly bound small adsorbates too strongly, with mean errors of 23% for atoms, radicals and CO on bare metals, 31% for other molecules there and 41% on bare conducting compounds. Against the RPA on its own structures, on Cu, Ru, Mo and TiN, r²SCAN+rVV10 bound molecules more strongly by 0.42 eV on average (44%, in 38 cases), and atoms and radicals by 0.45 eV (12%, in 17). rev-vdW-DF2 did so by 21% and 13%. In 70 random cases, two searches that were at least as thorough as this one differed by over 0.05 eV in five (by up to 1.2 eV, or about 50%), and in a sixth only one of them found a minimum with the molecule whole. So a lower structure is missed in a few per cent or more. In 25 cases, 1.3 to 2 times the area moved the energy by 0.02 eV on average (1%), and 0.19 at most. On ten metallic faces two more held layers moved CO's and O's energies by 0.06 eV on average (2%), and by 0.13 at most.", "notes": ["The full, ordered layer is an idealised ending."], "adsorption_energy_eV": {"r²SCAN+rVV10": -0.62, "rev-vdW-DF2": -0.52, "vdW-DF2": -0.53}, "agreement": "The 3 functionals agree on the sign. They span 0.10 eV, or 16% of r²SCAN+rVV10's value.", "log10_of_the_desorption_rate_per_s": {"about": "Only an estimate, which takes the binding energy for the barrier. Its prefactor of 1e16 per second is assumed, and could be off by two or three powers of ten. Each 0.1 eV of error in the energy is about another, and r²SCAN+rVV10 mostly binds too strongly, so the true rate is probably higher, and may lie outside the range. A reaction may come first.", "150 °C": {"r²SCAN+rVV10": 9, "range_over_the_functionals": [9, 10]}, "300 °C": {"r²SCAN+rVV10": 11, "range_over_the_functionals": [11, 11]}}, "in_r²SCAN+rVV10": {"geometry": {"about": "A bond here is a distance within 0.4 Å of the sum of two covalent radii, or 0.3 Å with H.", "binding": "No atom of it is within bonding distance of the surface, and it has no ordinary hydrogen bond.", "pair_that_comes_nearest_to_a_bond_ang": {"adsorbate H to surface H": 1.96}, "height_of_its_lowest_S_over_the_outermost_N_ang": 3.21, "its_most_changed_bonds_free_and_adsorbed_ang": {"S–C": [[1.762, 1.783]], "S–H": [[1.341, 1.355]]}, "largest_move_in_the_slab_but_for_H_ang": {"Ti": 0.02}, "shortest_distance_to_its_periodic_images_ang": 4.73}, "parts_of_the_energy_eV": {"straining_the_slab": 0.04, "straining_the_adsorbate": 0.08, "between_its_periodic_images_without_the_slab": -0.01, "joining_the_two_in_those_shapes": -0.73}, "rVV10's_term_within_the_whole_eV": -0.45, "bader_charges_e": {"net_on_the_adsorbate's_atoms": -0.01}, "dipole_of_the_free_adsorbate_debye": 1.03, "work_function_clean_and_covered_eV": [2.49, 2.84], "structure": {"about": "In Å, from the slab's nearest atom, with z along the outward normal.", "cell_ang": [[10.347, 0.0, 0.0], [-5.174, 8.961, 0.0], [0.0, 0.0, 31.0]], "adsorbate": ["S -0.79 1.81 2.21", "C 0.99 1.67 2.26", "C 1.61 0.42 2.26", "C 2.99 0.33 2.31", "C 3.77 1.49 2.38", "C 3.15 2.73 2.40", "C 1.76 2.83 2.33", "H -0.94 1.47 0.90", "H 1.00 -0.48 2.22", "H 3.47 -0.64 2.30", "H 4.85 1.42 2.43", "H 3.75 3.64 2.46", "H 1.28 3.80 2.33"], "nearest_atoms_of_the_slab": ["H 0.00 0.00 0.00", "H -2.85 1.69 0.01", "H -0.11 3.23 0.01", "N -0.10 0.17 -1.00", "H 2.48 -1.31 0.01", "N -2.70 1.67 -0.99", "N -0.10 3.17 -1.01", "H 2.50 1.66 0.00", "H 5.02 0.18 0.01", "H 2.48 4.61 0.01", "H 5.02 3.13 0.01", "Ti -1.83 0.18 -2.05", "H -0.10 -2.83 0.02", "Ti 0.76 1.67 -2.06", "H -2.70 -1.33 0.02", "N 2.48 -1.32 -1.00", "Ti -1.83 3.16 -2.07", "H 5.06 -2.83 0.02", "N 2.48 1.66 -1.01", "N 2.48 4.65 -1.00", "N 5.06 0.17 -1.00", "H -2.69 4.63 0.02", "N 5.06 3.15 -1.00", "N -2.69 -1.32 -0.99"]}}, "as_the_other_functionals_relaxed_it": {"rev-vdW-DF2": {"lattice_longer_by_percent": 0.1, "binding": "No atom of it is within bonding distance of the surface. It accepts 1 hydrogen bond.", "distance_from_its_C_to_H_ang": 2.48}, "vdW-DF2": {"lattice_longer_by_percent": 2.5, "distance_from_its_S_to_H_ang": 2.78}}, "orbital_levels_from_the_vacuum_eV": {"about": "An empty level within 1.2 eV of the vacuum is left out.", "r²SCAN+rVV10": {"free_adsorbate": {"highest_filled": -5.56}}}, "runs_below": "They are those on the slab with its adsorbate, and any that ran out of memory. The references' had like inputs, and are left out with their warnings. The first steps were stopped after six on purpose, which the DFT code can call a failure.", "run_times": ["relaxations with a learned potential, and not DFT (133 atoms): 43 s on one shared H100.", "search for poses with the learned potential PET-MAD-S 1.6.0 and D3 (133 atoms): 1,652 s on 16 vCPUs (AMD EPYC).", "r²SCAN+rVV10 first steps from several poses in the DFT code, 3 runs (133 atoms): 883 to 1,863 s each on 8 vCPUs (AMD EPYC, Intel Xeon).", "r²SCAN+rVV10 relaxation, 4 runs (133 atoms): 97 to 1,619 s each on 8 vCPUs (AMD EPYC, Intel Xeon).", "run in the DFT code that needed more memory, 2 runs: 398 to 1,358 s each on 8 vCPUs (AMD EPYC, Intel Xeon).", "r²SCAN+rVV10 single point (133 atoms): 1,593 s on 16 vCPUs (Intel Xeon).", "r²SCAN+rVV10 single point (133 atoms): 1,781 s on 8 vCPUs (Intel Xeon).", "rev-vdW-DF2 relaxation (133 atoms): 805 s on 8 vCPUs (AMD EPYC).", "rev-vdW-DF2 single point (133 atoms): 123 s on 8 vCPUs (AMD EPYC).", "vdW-DF2 relaxation (133 atoms): 754 s on 8 vCPUs (AMD EPYC).", "vdW-DF2 single point (133 atoms): 162 s on 16 vCPUs (Intel Xeon)."]}